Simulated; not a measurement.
{"formula": "CeAc3O6", "space_group": "R-3", "property": "Bader charges", "method": {"name": "r²SCAN+U (U = 1 eV on Ce), with Bader's analysis of the density", "program": "our DFT code", "known_error": "In our tests on over 100 crystals, our DFT code's and VASP's mean charges of an element differed by 0.01 e in the median, and by about 0.3 e at most, in perchlorates, where our DFT code's match a calculation with all the electrons."}, "notes": ["A Bader charge is not an oxidation state: in a salt it's usually smaller, and in an alloy it also counts how the atoms share the space.", "Our own script averages the atoms' charges, and gives any maximum of the density on a bond between two like atoms of a non-metal or metalloid to those atoms.", "The values leave out spin–orbit coupling.", "The remaining notes are on the crystal's structure and ground state.", "In our tests on UO₂, CeO₂ and CeF₃, the gap in r²SCAN+U was about 1 to 3 eV too narrow (against the measured gaps in Chen and Kaltsoyannis, J. Phys. Chem. C 126, 11426, 2022; Lukens et al., Chemical Science, 2023; and Itoh et al., Journal of Luminescence, 2009).", "r²SCAN+U can choose the wrong magnetic order, or give one to a crystal that really has none."], "caution": "The crystal's structure or ground state is in some doubt; see the notes after the results.", "structure": {"cell": {"a": 10.584, "c": 12.31}, "sites": [["Ce", "3a", 0, 0, 0], ["Ce", "3b", 0, 0, 0.5], ["Ac", "18f", 0.0379, 0.2657, 0.2095], ["O", "18f", 0.0271, 0.1843, 0.874], ["O", "18f", 0.0302, 0.2158, 0.4069]], "relaxed_in": "r²SCAN+U (U = 1 eV on Ce)", "starting_structure": "a calculated one from the Alexandria database"}, "values": {"mean_charges_e": {"Ce": 2.07, "Ac": 2.22, "O": -1.46}, "mean_basin_volumes_Å3": {"Ce": 18.6, "Ac": 24.0, "O": 18.1}}, "ground_state": {"method": "r²SCAN+U", "program": "our DFT code", "energy_above_hull_meV_per_atom": 16, "magnetic_order": "ferromagnetic", "kind_of_order_is_decided_in_this_method": false}, "notes_on_the_results": {"notes": ["The remaining notes are on the crystal's structure and ground state.", "The magnetic order is undecided, since the lowest states are too close to rank with confidence."]}, "run_times": {"this_property": ["Our DFT code, r²SCAN+U single point with Bader charges (20 atoms, 108 k-points, spin-polarised): 38 s on 16 vCPUs (Intel Xeon)."]}}